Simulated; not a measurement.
{"formula": "NiCu", "space_group": "P6_3/mmc", "property": "magnetic ground state among collinear orders", "method": {"name": "r²SCAN", "program": "dft", "known_error": "On metals of V to Ni other than oxides and halides in our tests, it told rightly whether a magnet has a net moment or is an antiferromagnet in 82 of 96, made strong magnets' net moments 14% too large on average, and gave moments to 13 of 22 that have no magnetic order. Its competing phases and elements may have used one too. Put on one zero, their energies agreed within 0.13 meV per atom in nine of ten, but about one magnetic run in fifty ended in another state."}, "notes": ["The moments are spins alone, and a site's is that within a sphere whose radius is about 0.4 of its atom's shortest bond."], "caution": "Some of these results are doubtful; see the notes after them.", "values": {"magnetic_order": "antiferromagnetic", "kind_of_order_is_decided_in_this_method": false, "net_moment_μB_per_formula_unit": 0.0, "site_moments_μB": {"Ni": [0.43, -0.43]}, "list_of_orders": [{"order": "the ground state's order (spins opposed in none of the Ni–Ni pairs at 4.29 Å and all at 4.34 Å)", "energy_meV_per_magnetic_atom": -4.6}, {"order": "spins opposed in none of the Ni–Ni pairs at 4.29 Å and half at 4.34 Å", "energy_meV_per_magnetic_atom": -3.5}, {"order": "parallel spins", "energy_meV_per_magnetic_atom": 0}, {"order": "no moments", "energy_meV_per_magnetic_atom": 7.7}]}, "structure": {"cell": {"a": 2.478, "c": 8.193}, "sites": [["Ni", "2c", "1/3", "2/3", 0.25], ["Cu", "2a", 0, 0, 0]], "relaxed_in": "r²SCAN", "starting_structure": "a calculated one from the Alexandria database"}, "ground_state": {"method": "r²SCAN", "program": "dft", "energy_above_hull_meV_per_atom": 49}, "notes_on_the_results": {"notes": ["By their coarse meshes of k-points, the list's energies can be several meV off.", "Another structure of this formula, one from the Materials Project in space group R-3m, lies 10 meV per atom below the crystal.", "The magnetic order is undecided, since the lowest states are too close to rank with confidence. One of them has a net moment of 0.3 μB per formula unit, and the values are for another. Spins are parallel out to 4.29 Å, and opposed in all of the Ni–Ni pairs at 4.34 Å and in none at 4.96 Å. The spins form alternating (001) layers, 4.1 Å apart. DFT often gives a metal weak moments that the real one lacks, so this one's may not be real.", "This is the lowest state found from seven collinear starts. The list's distances and energies, per Ni, are from rougher runs with fewer k-points, on the structure relaxed from parallel spins. With the two compared states relaxed and with the full k-points, this state lies 3.9 meV per Ni below parallel spins."]}}